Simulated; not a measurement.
{"material": "amorphous B₀.₆Y₀.₄O₀.₉₁N₀.₃₉ on 4H-SiC", "family": "amorphous insulators on GaN and silicon carbide", "design": {"channel": "4H-SiC", "host": "B", "guest": "Y", "share": 0.4, "nitrogen": 0.3}, "what": "one cell of amorphous B₀.₆Y₀.₄O₀.₉₁N₀.₃₉", "formula": "Y21B31N20O48", "method": "Quenched from the melt with the learned potential PET-MAD, which also gave the vibrations, and relaxed with its cell in r²SCAN (our DFT code). The gap with vibrations is from one snapshot, so its difference from the gap at rest is noisy. A gap is at Γ. It passes over one filled level for every 20 anions, and up to as many empty ones that are spread over fewer than ten atoms. The optical permittivity is from r²SCAN in VASP.", "check_against_measurements": {"summary": "Barriers for holes were compared with 18 photoemission values from three groups, mostly of simple oxides on GaN. A change of insulator within one group's values was 0.63 eV off, against 1.03 eV for predicting no change, but among the metal oxides alone it was hardly better than predicting no change. Barriers for electrons failed the same check (1.6 eV off, no better than no change), and oxynitrides, the interface's own dipole and the other properties are unchecked.", "properties": {"barrier for holes": {"bar": "missed, with an error in a change of 0.63 eV, where 0.5 was allowed and predicting no change gives 1.03", "least_change_taken_as_resolved": "0.65 eV"}}, "failed": {"barrier for electrons": "an error in a change of 1.63 eV, against a bar of 0.50 and 1.60 for predicting no change"}}, "known_limit": "Against 12 measured cases on GaN and SiC, ten of this method's conduction edges were within about 0.8 eV, as often high as low. MgO's was about 3 eV too low, and that of an oxide of Al and Ti 1.5 eV too high. So a change in the barrier for electrons between insulators was no better than predicting none.", "caveats": ["By our own rule, a cell is partly crystallised if its cations' strongest Bragg peak is over half a perfect crystal's. Glassy ones have 0.15 to 0.4 of it, and some lie between.", "The hybrid's gaps of these glasses can miss those of real films by about 2 eV either way. Silica's is 9.9 eV against a measured 8.9 (Afanas'ev and Stesmans, 2000), and MgO's barriers on GaN are 2.3 eV for holes and 0.1 for electrons, against a measured 1.2 and 2.8 (Supardan and colleagues, 2019)."], "quench_ps": 14.4, "partly_crystallised": false, "density_g_cm3": 3.652, "optical_permittivity_zz": 3.372, "gap_ev": {"r2scan": 3.81, "hse06": 4.673, "dielectric_dependent_pbe0": 5.816, "dielectric_dependent_pbe0_with_vibrations": 5.642}, "cations": {"B": {"anions_around": 2.903, "median_bond_angstrom": 1.405}, "Y": {"anions_around": 6.571, "median_bond_angstrom": 2.342}}, "largest_force_left_ev_angstrom": 0.041, "structure_from_learned_potential": {"lattice_angstrom": [[11.466, 0.0, 0.0], [0.0, 11.466, 0.0], [0.0, 0.0, 11.466]], "sites_fractional": [["N", 0.6501, 0.4868, 0.7691], ["O", 0.3975, 0.6089, 0.1569], ["N", 0.5993, 0.813, 0.9916], ["O", 0.0487, 0.4759, 0.9422], ["N", 0.2063, 0.231, 0.763], ["O", 0.3068, 0.5807, 0.8103], ["O", 0.8201, 0.2875, 0.1677], ["Y", 0.1227, 0.7814, 0.3099], ["Y", 0.2924, 0.1805, 0.0033], ["Y", 0.1253, 0.393, 0.1], ["O", 0.2736, 0.7835, 0.9588], ["N", 0.9944, 0.981, 0.0333], ["O", 0.5565, 0.0505, 0.8674], ["N", 0.2269, 0.6141, 0.2999], ["B", 0.9104, 0.7463, 0.9864], ["N", 0.0268, 0.7782, 0.9627], ["B", 0.2686, 0.5994, 0.1862], ["B", 0.7723, 0.9273, 0.3605], ["Y", 0.7226, 0.0055, 0.7695], ["Y", 0.1465, 0.6364, 0.9045], ["O", 0.0045, 0.34, 0.2375], ["Y", 0.4273, 0.2891, 0.2578], ["Y", 0.4314, 0.8963, 0.9099], ["B", 0.0256, 0.1034, 0.0805], ["Y", 0.6845, 0.1515, 0.4666], ["Y", 0.3799, 0.1328, 0.7359], ["B", 0.4001, 0.6064, 0.8752], ["O", 0.3609, 0.0987, 0.1681], ["O", 0.6934, 0.827, 0.7111], ["B", 0.6809, 0.8914, 0.0037], ["B", 0.9417, 0.5942, 0.5085], ["B", 0.0623, 0.8732, 0.0336], ["Y", 0.5809, 0.3784, 0.9511], ["O", 0.0937, 0.8099, 0.5124], ["Y", 0.5255, 0.7743, 0.1918], ["Y", 0.8671, 0.4818, 0.9398], ["B", 0.3855, 0.9171, 0.405], ["O", 0.5839, 0.1271, 0.2875], ["O", 0.4511, 0.887, 0.5066], ["N", 0.7933, 0.8072, 0.3153], ["Y", 0.6686, 0.7598, 0.5154], ["N", 0.8481, 0.678, 0.4916], ["B", 0.9308, 0.2536, 0.2006], ["N", 0.2789, 0.3106, 0.3959], ["O", 0.001, 0.0046, 0.6722], ["B", 0.4723, 0.5658, 0.5812], ["O", 0.4707, 0.4689, 0.3722], ["O", 0.8465, 0.6746, 0.9136], ["N", 0.4559, 0.2391, 0.882], ["B", 0.9425, 0.0409, 0.2827], ["B", 0.2663, 0.8419, 0.0613], ["O", 0.5333, 0.283, 0.4405], ["B", 0.8715, 0.722, 0.3765], ["B", 0.8562, 0.2383, 0.828], ["N", 0.8233, 0.0307, 0.3162], ["O", 0.5271, 0.665, 0.6201], ["O", 0.2694, 0.9007, 0.4029], ["O", 0.6225, 0.9482, 0.1947], ["B", 0.166, 0.3064, 0.6866], ["O", 0.9506, 0.2729, 0.7616], ["O", 0.4382, 0.5322, 0.9644], ["B", 0.741, 0.5842, 0.1006], ["B", 0.38, 0.9852, 0.1925], ["O", 0.8552, 0.1241, 0.8582], ["O", 0.964, 0.6819, 0.3131], ["N", 0.5358, 0.4571, 0.5719], ["O", 0.2049, 0.5753, 0.087], ["B", 0.6319, 0.4346, 0.6492], ["B", 0.2766, 0.2206, 0.4656], ["Y", 0.3452, 0.7308, 0.6749], ["O", 0.6904, 0.9386, 0.4479], ["O", 0.5411, 0.0525, 0.6115], ["O", 0.0341, 0.9754, 0.3273], ["O", 0.2767, 0.1286, 0.5315], ["Y", 0.6582, 0.6832, 0.8339], ["O", 0.6036, 0.188, 0.0241], ["O", 0.4614, 0.7039, 0.8411], ["B", 0.5573, 0.0123, 0.2705], ["O", 0.3535, 0.5756, 0.5584], ["Y", 0.8346, 0.4373, 0.3078], ["O", 0.2973, 0.0344, 0.8779], ["O", 0.7124, 0.6819, 0.1676], ["Y", 0.0563, 0.1139, 0.836], ["O", 0.4138, 0.9172, 0.7041], ["O", 0.1274, 0.3735, 0.6055], ["O", 0.1571, 0.8642, 0.1136], ["Y", 0.1202, 0.0007, 0.4982], ["N", 0.9612, 0.1293, 0.1876], ["B", 0.4431, 0.5207, 0.0867], ["O", 0.6765, 0.5493, 0.0073], ["N", 0.7691, 0.9709, 0.9962], ["B", 0.5166, 0.3954, 0.4634], ["N", 0.7691, 0.3238, 0.8643], ["B", 0.877, 0.9275, 0.0432], ["O", 0.0491, 0.6168, 0.5642], ["O", 0.9393, 0.4813, 0.4688], ["N", 0.4468, 0.9555, 0.303], ["N", 0.3685, 0.8879, 0.1137], ["O", 0.2945, 0.327, 0.1233], ["O", 0.545, 0.6723, 0.3615], ["O", 0.666, 0.5069, 0.3259], ["B", 0.5394, 0.1574, 0.9263], ["B", 0.563, 0.5543, 0.3494], ["B", 0.725, 0.3806, 0.7623], ["B", 0.9314, 0.0776, 0.607], ["O", 0.8063, 0.2835, 0.4159], ["B", 0.0946, 0.7265, 0.5962], ["O", 0.9918, 0.1444, 0.5261], ["N", 0.0938, 0.1849, 0.0185], ["Y", 0.2153, 0.491, 0.4529], ["O", 0.502, 0.4279, 0.1267], ["O", 0.154, 0.732, 0.6989], ["Y", 0.9112, 0.3182, 0.5684], ["Y", 0.7378, 0.1144, 0.147], ["B", 0.7962, 0.7706, 0.1919], ["O", 0.8124, 0.0902, 0.6165], ["N", 0.7225, 0.3466, 0.6411], ["B", 0.4755, 0.9547, 0.6064], ["N", 0.8648, 0.8085, 0.0948], ["O", 0.8425, 0.5274, 0.1247]]}, "structure_after_r2scan": {"lattice_angstrom": [[11.595, -0.157, -0.15], [-0.157, 11.291, 0.197], [-0.15, 0.197, 11.297]], "sites_fractional": [["N", 0.6707, 0.4794, 0.7682], ["O", 0.3971, 0.5973, 0.1545], ["N", 0.5974, 0.8192, 0.9896], ["O", 0.0395, 0.4843, 0.9375], ["N", 0.2137, 0.2394, 0.7576], ["O", 0.295, 0.5791, 0.8063], ["O", 0.8204, 0.2931, 0.1774], ["Y", 0.1039, 0.7632, 0.3062], ["Y", 0.2929, 0.1954, 0.9922], ["Y", 0.124, 0.3945, 0.0935], ["O", 0.2644, 0.7884, 0.9567], ["N", 0.995, 0.9875, 0.0344], ["O", 0.5495, 0.0547, 0.8667], ["N", 0.2238, 0.6091, 0.2884], ["B", 0.9059, 0.7534, 0.9813], ["N", 0.022, 0.7858, 0.9617], ["B", 0.2692, 0.5971, 0.1747], ["B", 0.7716, 0.9311, 0.3553], ["Y", 0.7154, 0.0167, 0.7661], ["Y", 0.1361, 0.6471, 0.8905], ["O", 0.006, 0.3535, 0.2392], ["Y", 0.4365, 0.2753, 0.2514], ["Y", 0.4249, 0.896, 0.9107], ["B", 0.0284, 0.1117, 0.0793], ["Y", 0.6918, 0.1582, 0.4684], ["Y", 0.3792, 0.1327, 0.7323], ["B", 0.3884, 0.6017, 0.8743], ["O", 0.3654, 0.0989, 0.1574], ["O", 0.6854, 0.8386, 0.7109], ["B", 0.6806, 0.8986, 0.0057], ["B", 0.9142, 0.6071, 0.5462], ["B", 0.0613, 0.8794, 0.0339], ["Y", 0.5852, 0.3782, 0.9506], ["O", 0.0793, 0.7832, 0.5025], ["Y", 0.5277, 0.7713, 0.1895], ["Y", 0.8623, 0.4905, 0.9256], ["B", 0.3873, 0.9086, 0.4113], ["O", 0.5863, 0.1298, 0.2886], ["O", 0.4624, 0.8797, 0.5132], ["N", 0.7899, 0.8108, 0.3106], ["Y", 0.6592, 0.7695, 0.5198], ["N", 0.8305, 0.6882, 0.4993], ["B", 0.9317, 0.2631, 0.2049], ["N", 0.2906, 0.2852, 0.385], ["O", 0.0069, 0.9907, 0.6666], ["B", 0.4844, 0.5612, 0.5902], ["O", 0.4663, 0.4643, 0.3744], ["O", 0.8384, 0.6864, 0.9054], ["N", 0.4566, 0.2461, 0.8758], ["B", 0.9464, 0.0436, 0.2796], ["B", 0.2621, 0.8418, 0.062], ["O", 0.5379, 0.2788, 0.4446], ["B", 0.8542, 0.7189, 0.3793], ["B", 0.8686, 0.2327, 0.8311], ["N", 0.83, 0.0345, 0.315], ["O", 0.5362, 0.6588, 0.6395], ["O", 0.2738, 0.8814, 0.4207], ["O", 0.6153, 0.9502, 0.199], ["B", 0.1814, 0.3186, 0.6761], ["O", 0.9601, 0.2798, 0.7671], ["O", 0.4307, 0.5209, 0.9604], ["B", 0.7369, 0.5858, 0.0938], ["B", 0.3792, 0.9838, 0.1913], ["O", 0.8694, 0.1132, 0.8455], ["O", 0.9369, 0.6624, 0.3147], ["N", 0.5473, 0.4547, 0.5731], ["O", 0.2059, 0.5785, 0.0733], ["B", 0.6448, 0.4262, 0.6496], ["B", 0.2853, 0.1973, 0.462], ["Y", 0.3447, 0.7297, 0.665], ["O", 0.6879, 0.9444, 0.4388], ["O", 0.5497, 0.0526, 0.615], ["O", 0.0344, 0.9702, 0.3233], ["O", 0.2812, 0.1082, 0.5374], ["Y", 0.6484, 0.6852, 0.8299], ["O", 0.5959, 0.1884, 0.028], ["O", 0.4506, 0.7041, 0.8446], ["B", 0.5552, 0.0127, 0.2761], ["O", 0.3686, 0.5708, 0.5598], ["Y", 0.843, 0.457, 0.3125], ["O", 0.2907, 0.038, 0.8758], ["O", 0.7117, 0.6784, 0.1666], ["Y", 0.0658, 0.1103, 0.8304], ["O", 0.4099, 0.9208, 0.7037], ["O", 0.1482, 0.3875, 0.5887], ["O", 0.1565, 0.8664, 0.1146], ["Y", 0.1202, 0.9832, 0.4986], ["N", 0.9671, 0.1392, 0.1864], ["B", 0.4402, 0.5092, 0.0846], ["O", 0.668, 0.5563, 0.9999], ["N", 0.7677, 0.983, 0.0032], ["B", 0.5215, 0.3907, 0.4667], ["N", 0.7797, 0.3102, 0.8723], ["B", 0.8766, 0.9356, 0.0443], ["O", 0.9925, 0.6405, 0.6387], ["O", 0.9259, 0.4977, 0.5019], ["N", 0.4416, 0.9586, 0.3087], ["N", 0.3666, 0.8834, 0.1165], ["O", 0.2972, 0.336, 0.1205], ["O", 0.5466, 0.6688, 0.3647], ["O", 0.6628, 0.4998, 0.3301], ["B", 0.5345, 0.1604, 0.9251], ["B", 0.5643, 0.5504, 0.3514], ["B", 0.7333, 0.3644, 0.7665], ["B", 0.9406, 0.0705, 0.6009], ["O", 0.8163, 0.2919, 0.418], ["B", 0.0751, 0.7274, 0.6126], ["O", 0.0049, 0.1423, 0.5237], ["N", 0.0984, 0.1921, 0.0122], ["Y", 0.2608, 0.4737, 0.4311], ["O", 0.5093, 0.4223, 0.1269], ["O", 0.16, 0.7495, 0.6965], ["Y", 0.922, 0.316, 0.5721], ["Y", 0.7368, 0.1207, 0.1483], ["B", 0.7949, 0.7709, 0.1879], ["O", 0.8242, 0.0873, 0.6102], ["N", 0.7236, 0.3285, 0.6444], ["B", 0.4806, 0.9548, 0.6106], ["N", 0.8626, 0.8114, 0.091], ["O", 0.8364, 0.5276, 0.1149]]}, "run_times": ["r²SCAN and HSE06 on the channel's crystal in our DFT code (8 atoms): 8 s on 16 vCPUs (Intel Xeon).", "melt, quench and vibrations of the glass with PET-MAD, 6 runs (120 atoms): 2,911 to 3,081 s each on 4 vCPUs (AMD EPYC).", "r²SCAN relaxation of the glass in our DFT code, 6 runs (120 atoms): 282 to 682 s each on 16 vCPUs (Intel Xeon).", "levels of the glass in our DFT code, once with HSE06 and twice with dielectric-dependent PBE0, 6 runs (120 atoms): 299 to 639 s each on 16 vCPUs (Intel Xeon).", "melt and quench of the insulator on the channel with PET-MAD, 10 runs (294 atoms): 833 to 1,771 s each on 16 vCPUs (AMD EPYC, Intel Xeon).", "r²SCAN relaxation of the stack in our DFT code, 10 runs (390 atoms): 203 to 531 s each on 16 vCPUs (Intel Xeon)."]}